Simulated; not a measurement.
{"formula": "Ba2PtAgZn", "space_group": "P2_1/m", "property": "electric field gradients and quadrupole couplings", "method": {"name": "r²SCAN", "program": "dft", "known_error": "These runs use's own PAW data, which differ from the ground state's."}, "notes": ["The gradients are for atoms at rest. Vzz is the tensor's principal value of largest size. A coupling is the size of eQVzz/h, for the isotope's tabulated quadrupole moment Q (Stone, IAEA, INDC(NDS)-0833, 2021). A site's number counts its element's sites in the structure's order.", "Spin–orbit coupling is left out, which can move the gradients at and beside Pt. In our tests it moved some heavy elements' by next to nothing, and Bi's in Bi₂Se₃ by over half.", "We haven't compared a gradient at Pt with measurement, so the known error doesn't cover it."], "caution": "Some of these results are doubtful; see the notes after them.", "structure": {"cell": {"a": 8.25, "b": 4.671, "c": 8.606, "beta": 113.26}, "sites": [["Ba", "2e", 0.074, 0.25, 0.2258], ["Ba", "2e", 0.6444, 0.25, 0.3364], ["Pt", "2e", 0.0749, 0.25, 0.6134], ["Ag", "2e", 0.6462, 0.25, 0.9181], ["Zn", "2e", 0.2924, 0.25, 0.9215]], "relaxed_in": "r²SCAN", "starting_structure": "a calculated one from the Alexandria database"}, "values": {"sites": {"Ba1": {"Vzz_1e21_V_per_m2": 8.29, "asymmetry": 0.93, "isotope": "137Ba", "quadrupole_coupling_size_MHz": 47.3, "highest_NQR_line_MHz": 26.8}, "Ba2": {"Vzz_1e21_V_per_m2": 5.29, "asymmetry": 0.31, "isotope": "137Ba", "quadrupole_coupling_size_MHz": 30.2, "highest_NQR_line_MHz": 15.3}, "Pt": {"Vzz_1e21_V_per_m2": 25.2, "asymmetry": 0.44, "Vzz_axis": "at 88° to its shortest bond (to Zn)"}, "Ag": {"Vzz_1e21_V_per_m2": 6.38, "asymmetry": 0.07}, "Zn": {"Vzz_1e21_V_per_m2": -4.81, "asymmetry": 0.73, "isotope": "67Zn", "quadrupole_coupling_size_MHz": 14.2, "highest_NQR_line_MHz": 3.93}}}, "ground_state": {"method": "r²SCAN", "program": "dft", "energy_above_hull_meV_per_atom": 63, "magnetic_order": "none"}, "notes_on_the_results": {"notes": ["By Löwdin's projections in the DFT code, Pt's d orbitals hold 9.22 electrons, and dxy + dx²−y² − (dxz + dyz)/2 − dz² is 0.00, with z along the axis of Vzz. These counts move charge from anions to cations, so they compare only between sites with like neighbours, and to about 0.03 electron. A positive imbalance makes Vzz more positive, but uneven p orbitals, which aren't counted, often outweigh it.", "The gradient at Pt is what is left of large parts that cancel.", "At Ba1, Ba2, Ag and Zn, a coarser mesh of k-points may change the gradient by up to a quarter, or by 0.04 × 10²¹ V/m² where it is small.", "Where the asymmetry is near 1, Vzz's sign and axis say little."]}, "run_times": {"this_property": ["r²SCAN single point with electric field gradients (10 atoms, 1,296 k-points): 98 s on 16 vCPUs (Intel Xeon).", "r²SCAN single point with electric field gradients on a coarser k-mesh as a check (10 atoms, 616 k-points): 2.5 min on 4 vCPUs (Intel Xeon).", "r²SCAN single point (10 atoms, 324 k-points): 29 s on 16 vCPUs (AMD EPYC).", "Together these used 44 vCPU-minutes."]}}